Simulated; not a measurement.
{"formula": "Ta3Ge", "space_group": "Pm-3n", "property": "plasma frequency and Fermi velocity", "method": {"name": "r²SCAN", "program": "The DFT code and BoltzTraP2 26.3.1", "known_error": "In our tests on 28 metals, its plasma frequencies missed the measured ones by 13% in the median and were mostly too high, most of all in the magnets Fe and FeSn, at 1.7 and 2.6 times the measured."}, "notes": ["BoltzTraP2 interpolated the bands from 168 irreducible k-points. The sums over the Fermi surface are at 300 K, without spin–orbit coupling. The plasma frequency is Drude's, unscreened. All electrons are taken to have one mean free path λ, which isn't calculated. Correlations that make electrons heavier are left out."], "values": {"plasma_frequency_eV": 4.22, "rms_fermi_velocity_1e5_m_per_s": 2.97, "resistivity_times_mean_free_path_1e-16_ohm_m2": 9.58}, "structure": {"cell": {"a": 5.147}, "sites": [["Ta", "6c", 0.25, 0, 0.5], ["Ge", "2a", 0, 0, 0]], "relaxed_in": "r²SCAN", "starting_structure": "a calculated one from the Alexandria database"}, "ground_state": {"method": "r²SCAN", "program": "dft", "energy_above_hull_meV_per_atom": 134, "magnetic_order": "none"}, "notes_on_the_results": {"notes": ["On their own k-mesh, these sums have 1.32 states per eV and atom at the Fermi level.", "The remaining notes are on the crystal's structure and ground state.", "The crystal lies 134 meV per atom above another structure of this formula, one from the Materials Project in space group P4_2/n."]}, "run_times": {"this_property": ["r²SCAN single point with band energies, 3 runs (8 atoms, 500 k-points): from 13 s (bands at 35 k-points) to 18 s (bands at 168 k-points) on 4 vCPUs (Intel Xeon), summing to 47 s.", "r²SCAN single point with band energies, 2 runs (8 atoms, 500 k-points, bands at 320 k-points): 13 to 26 s each on 16 vCPUs.", "BoltzTraP2, band interpolation and Boltzmann transport, 3 runs (8 atoms, 10 bands): from 6 s (35 irreducible k-points) to 6 s (168 irreducible k-points) on 4 vCPUs, summing to 18 s.", "Together these used 15 vCPU-minutes."]}}